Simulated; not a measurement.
{"fragment": "Ti(CH3)I3", "formula": "TiCH3I3", "face": "γ-TiAl(110)", "about": "Part of a network of reactions for the thermal atomic layer deposition of TiAl on itself. The slab was cut from the crystal at rev-vdW-DF2's lattice (a = 2.808, c = 4.064 Å), and is 8.4 Å thick, with its lowest 57% of atoms held and Al outermost. Its indices are those of the usual four-atom cell, whose a is √2 times that one. In rev-vdW-DF2 it had the lowest surface energy, by only 1 to 3%, of 8 endings of 5 low-index faces that aren't polar, each in its smallest cell, at chemical potentials midway between those of the film's equilibria with its two neighbouring solids. In rev-vdW-DF2's tests of this slab with Cl, CO and an adatom, a finer k-mesh than the energies' moved an energy of adsorption by up to 0.02 eV (1.3%), a wider cell (where the site was the same) by 0.02 eV (1.4%), and more held layers by 0.09 eV (6.0%), where the percentages are of those energies' mean size. The film is taken to be this form of the crystal, though it may grow in another, or be amorphous. The clean slab has no moment in rev-vdW-DF2, but r²SCAN+rVV10 has a magnetic state that is 5 meV an atom lower, which isn't used.", "method": "Plane-wave PAW DFT. rev-vdW-DF2 made the structures and vibrations, from starts that learned potentials proposed, and r²SCAN+rVV10, optB88-vdW and RPBE are single points on those structures. optB88-vdW is close kin to rev-vdW-DF2, so their agreement shows little, and RPBE has no dispersion, so it binds large fragments too weakly. A star marks what is adsorbed. Each fragment is alone in its cell on a clean face, where a film that grows is crowded and rough. Energies are electronic, with no zero-point energy unless they say so. The slab is Al48Ti36, with its lowest 48 atoms held, in a cell of 1.37 nm² by 25 Å, with a dipole correction. Its k-mesh is 2×2 shifted for structures and 3×3 for energies, which are extrapolated from a Gaussian smearing of 0.2 eV. Each energy had a search for lower electronic states. rev-vdW-DF2's also tested for a magnet, and the other methods have spin only where it found one. Free molecules and solids were relaxed in rev-vdW-DF2 too, in cells and meshes of their own, and each method has one cutoff for them and the slab. Atoms count as bonded within 1.22 times the sum of their covalent radii plus 0.1 Å, and hollows of different stacking aren't told apart. Wavenumbers are with the slab held still, so by the reduced mass the stretch of a bond to one of its atoms is too low, by up to about half where that atom is much the lighter.", "search": "The learned potential PET-MAD relaxed 112 starts, which were made by docking it at random sites. It then tried 96 changes to the lowest. Another learned potential relaxed 144 more starts. DFT relaxed 2 of the proposed structures.", "known_errors": ["Against 9 binding energies of H, O and small molecules on Ru, Rh and Ir, derived from measurements, the mean absolute error was 0.33 eV (29% of the mean size) in rev-vdW-DF2, 0.49 (43%) in r²SCAN+rVV10, 0.33 (29%) in optB88-vdW and 0.29 (25%) in RPBE. In rev-vdW-DF2, all of them were too strong. RPBE's error is mostly that of NH₃ and two alkanes, which it binds too weakly or not at all. In rev-vdW-DF2, 7 differences between them of over 0.2 eV (0.61 on average) were 25% off, and 100% had the right sign. So rev-vdW-DF2 missed our pass mark (0.2 eV and 25%, with differences under 50% off and 85% right in sign). Trends between faces are barely tested. No measured case had a halogen, a precursor or a large ligand, or was on Mo or a compound.", "In all 26 whole reactions that were checked against tabulated enthalpies (of metal halides, carbonyls and RuO₄), all four methods put the way from the gaseous precursor to the film too far uphill, by a mean 1.6 to 1.9 eV a molecule (47% to 57% of the mean size). Their spread doesn't show this error, and how it's shared among the steps is unknown.", "A random 75 early fragments were searched again, about three times as hard and from another seed. In rev-vdW-DF2 that found a state over 0.1 eV lower (3% of a mean formation energy) in 6 of them, by at most 0.8 eV. The larger ones among them had had about 50 to 65 starts on PET-MAD, where later ones have 112."], "first_starts_that_became_something_else_on_PET-MAD": {"Ti(CH3)I2* + I*": 2}, "formation_energy_eV": {"reaction": "Ti(solid) + CH4(g) + 3 HI(g) → Ti(CH3)I3* + 2 H2(g)", "rev-vdW-DF2": -5.09, "r²SCAN+rVV10": -5.45, "optB88-vdW": -5.31, "RPBE": -3.64, "range": "1.81 eV, 37% of their mean size (0.36 eV without RPBE)", "signs": "agree"}, "in_rev-vdW-DF2": {"bonded": "Ti to 4 Al and 1 Ti; C to 1 Al; I to 1 Al (×3)", "bonds_to_the_slab_Å": {"Ti1–Al(s)": [2.75, 2.93, 2.99, 3.02], "Ti1–Ti(s)": [2.77], "C2–Al(s)": [2.14], "I6–Al(s)": [2.72], "I7–Al(s)": [2.74], "I8–Al(s)": [2.79]}, "own_bonds_Å": {"Ti1–C2": 2.36, "C2–H3": 1.1, "C2–H4": 1.11, "C2–H5": 1.1, "Ti1–I6": 2.91, "Ti1–I7": 2.89, "Ti1–I8": 2.86}, "bader_charge_e": -1.48, "bader_charges_e": {"Ti1": 1.1, "C2": -0.72, "H3": 0.01, "H4": -0.01, "H5": 0.03, "I6": -0.65, "I7": -0.62, "I8": -0.61}, "work_function_eV": {"clean": 4.29, "with_it": 4.5}, "d_band_centre_of_the_bonded_atoms_when_clean_eV": 1.13, "largest_move_of_a_slab_atom_Å": 0.2, "poses_and_their_eV_above_it_on_the_structures_mesh": [["Ti to 4 Al and 1 Ti; C to 1 Al; I to 1 Al (×3)", 0.0], ["Ti to 4 Al and 1 Ti; C to 1 Al; I to 1 Al and 1 Ti; I to 2 Al; I to 1 Al", 0.2]], "structure_Å": "Ti1 0.00 0.00 1.59; C2 -1.70 1.46 2.32; H3 -1.47 2.53 2.46; H4 -1.23 0.94 3.18; H5 -2.78 1.30 2.48; I6 1.98 -1.74 2.82; I7 -1.83 -1.90 2.77; I8 1.66 2.05 2.70; Ti(s) 0.08 -0.07 -1.17; Al(s) -2.01 -1.48 0.07; Al(s) 2.21 -1.45 0.12; Al(s) -1.96 1.34 0.20; Al(s) 2.21 1.32 0.07"}, "run_times": ["a search for a fragment's poses with the learned potential PET-MAD (92 atoms): 574 s on 16 vCPUs (AMD EPYC).", "relaxations with a learned potential, and not DFT (92 atoms): 22 s on one shared H100.", "rev-vdW-DF2 relaxation of a slab, 3 runs (84 to 92 atoms): 24 to 218 s each on 16 vCPUs (AMD EPYC, Intel Xeon).", "rev-vdW-DF2 single point on a slab, with a search for lower electronic states, 3 runs (84 to 92 atoms): 22 to 372 s each on 16 vCPUs (AMD EPYC).", "r²SCAN+rVV10 single point on a slab, with a search for lower electronic states, 2 runs (84 to 92 atoms): 85 to 252 s each on 16 vCPUs (AMD EPYC, Intel Xeon).", "optB88-vdW single point on a slab, with a search for lower electronic states, 2 runs (84 to 92 atoms): 35 to 79 s each on 16 vCPUs (AMD EPYC).", "RPBE single point on a slab, with a search for lower electronic states, 2 runs (84 to 92 atoms): 26 to 39 s each on 16 vCPUs (AMD EPYC).", "rev-vdW-DF2 force constants of an adsorbate by finite differences in the DFT code, 2 runs (92 atoms): 355 to 919 s each on 16 vCPUs (AMD EPYC, Intel Xeon)."]}